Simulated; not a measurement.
{"property": "binding of a point defect to a dislocation", "host": "GaSb", "host_structure": "zinc-blende", "dislocation": "30° Shockley partial", "burgers_vector": "1/6⟨112⟩, 2.50 Å long", "line": "⟨110⟩", "glide_plane": "{111}", "core": "Ga core", "form": "glide set, with its core atoms paired along the line", "defect": "Zn in place of Ga", "series": ["Substitutes for Ga, and its vacancy, at the 30° Shockley partial (Ga core) in GaSb, by defect", "Zn in place of Ga at the dislocations of GaSb, by dislocation"], "definition": "The defect's energy in the perfect crystal less that at its best place found at the core, each over the same cell without it, so that a positive value means attraction. The defect is defined by the atoms added and removed, and may take any shape. The main value has the Fermi level at the middle of each method's own gap, and on each side the charge that HSE06 makes stable there, among those found. The cores' own bands keep their filling.", "cell": "A periodic cell of 576 atoms, 17.3 Å long along the line, has two straight dislocations of opposite sign, joined by a ribbon of intrinsic stacking fault. Each lies 21 Å from the nearest other, and the cell was strained to cancel its mean stress, except along the line. The two cores are chemically unlike, and can carry opposite charges, which shifts each one's electrostatic potential. One dislocation takes the defect.", "method": "Plane-wave PAW DFT in our DFT code, at 0 K, with no vibrations or spin–orbit coupling. Every run has a cutoff of 330 eV (the middle of its fade, and below the program's default for many elements), with our DFT code's larger frozen core for Sb, and Gaussian smearing of 0.01 eV. r²SCAN relaxed the structures, at its own lattice. The values in HSE06 and a dielectric-dependent r²SCAN hybrid (6.4% exact exchange, which is 1/ε∞ in r²SCAN) are single points on those. Each supercell's energy follows our DFT code's search for lower electronic states, magnetic ones included. The reference is a perfect supercell of 576 atoms with the same length along the line. Forces are under 0.02 eV/Å, at the k-point (¼, ¼, ¼). Charged cells have Kumagai and Oba's correction, with r²SCAN's static permittivity (a mean of 16.8), and the two cells are aligned by the potential at the atoms farthest from the cores. A charge counts only where our own test finds its carriers bound to the defect, and not spread through the cell or along a core. A carrier that only a hybrid's own relaxation would trap is missed.", "search": "At the core the learned potential PET-MAD made 62 relaxations, from unlike sites and from random leaps. At each charge of the main search another learned potential relaxed 42 starts. DFT relaxed 23 structures: the lowest of those and some sites picked for their strain or bonding, and at other charges its own lowest and some with a bond opened, and some for their likeness to the crystal's best. The perfect crystal was searched likewise, with 3 in DFT.", "known_errors": "This kind of calculation missed its small check against measurements. In Si, r²SCAN binds neutral O 44% and neutral B 90% more strongly than measured, and neutral Au 53% more weakly, though measurements average over sites. A weaker check of sites, mostly against images of nitride alloys, passed with 9 of 10: in eight cases in GaN, AlN and diamond (four from one experiment) r²SCAN puts the solute on the observed side of the core, as its size alone would, and in GaN it picks the dislocation that gathers more Al, but not the one that gathers more Mg. Binding energies in other hosts, and the charge levels, are unchecked. In 15 repeats, a cell with 1.8 times the atoms changed r²SCAN's binding by 0.025 eV (3%) on average, and by up to 0.08 eV (20%) for a charged dopant in GaAs. In 5, a longer line changed it by 0.016 eV (1%) on average. In 29 random cases, two searches from different seeds, one twice as wide and neither with exchanges of atoms, gave main values within 0.05 eV in 25. For a vacancy and an interstitial in SiC they differed by 0.6 and 0.7 eV (19 and 66%). In 6 cases the energy at some charge differed by over 0.1 eV, so the other charges and the levels are less sure. On 67 bindings in 14 semiconductors, r²SCAN in VASP differed by 0.024 eV (2%) on average, and at most by 0.18 eV (43%), for Cu in InP. That leaves out five in which VASP ended in another spin state, and those in which it gave no value. In 58 tests of r²SCAN, PBEsol and RPBE on small cells, these settings gave forces within 0.5% of those at 600 eV with the default cores.", "doubts": ["A charged defect's binding here includes the electrostatic potential of a charged line, which depends on the distance to the other core, and in a real crystal on its screening.", "Some of these results are doubtful; see the notes after them."], "charge": {"at_the_core": -1, "in_the_perfect_crystal": -1}, "binding_energy_eV": {"r²SCAN": 0.0, "HSE06": 0.02, "dielectric-dependent r²SCAN hybrid": 0.0}, "agreement": "At least one is within 0.03 eV of zero, so the sign is unsure. They span 0.02 eV, or 300% of their mean size.", "by_charge": {"+3": {"r²SCAN at the core": "3 Sb at 2.56 Å, 0.0 μB, but not stable while the clean core is neutral, so the core itself may hold these carriers", "r²SCAN in the perfect crystal": "not calculated"}, "+2": {"r²SCAN at the core": "leaves holes in a band", "r²SCAN in the perfect crystal": "not calculated"}, "+1": {"r²SCAN at the core": "3 Sb at 2.55–2.56 Å, 0.0 μB", "r²SCAN in the perfect crystal": "leaves holes in a band"}, "0": {"r²SCAN at the core": "leaves holes in a band", "r²SCAN in the perfect crystal": "leaves holes in a band"}, "−1": {"r²SCAN at the core": "4 Sb at 2.65–2.69 Å, 0.0 μB", "r²SCAN in the perfect crystal": "4 Sb at 2.62 Å, 0.0 μB", "binding_eV": {"r²SCAN": 0.0, "HSE06": 0.02}}}, "charge_levels": {"about": "Transitions between the charges that count, in eV above the perfect crystal's valence edge, so with no shallow, hydrogen-like ones. HSE06 has only the charges that r²SCAN makes stable in or near its gap, at the core or in the crystal. The core's are given only within the window in which the clean core stays neutral, as judged by the clean array's bands and by opening a bond to trap two carriers.", "r²SCAN": {"crystal's_gap": 0.42, "in_the_perfect_crystal": "none found", "window": [0.09, 0.36], "at_the_core": "none found", "binding_eV_with_the_Fermi_level_at_the_window's_ends": [0.0, 0.0]}, "HSE06": {"crystal's_gap": 0.78, "in_the_perfect_crystal": "none found", "window": [0.1, 0.69], "at_the_core": {"+1/−1": 0.31}, "binding_eV_with_the_Fermi_level_at_the_window's_ends": [0.44, 0.02]}}, "by_place": {"about": "r²SCAN's binding at each unlike place that it relaxed, with the charge −1 there and in the perfect crystal. It leaves out 1 where the defect didn't hold that charge or the other dislocation changed, which may be lower.", "columns": ["x from the core's middle (Å)", "y", "the clean site's volume (% over the crystal's)", "nearest atoms", "binding (eV)"], "rows": [[-11.2, 10.9, 0.1, "4 Sb at 2.61–2.62 Å", 0.02, "between the dislocations"], [2.0, -3.1, 5.0, "4 Sb at 2.65–2.69 Å", 0.0], [2.0, -3.2, 3.8, "4 Sb at 2.63–2.70 Å", -0.01], [-1.9, -3.2, 2.3, "4 Sb at 2.60–2.71 Å", -0.04], [-1.9, -3.1, 3.6, "4 Sb at 2.60–2.72 Å", -0.04], [3.5, 0.4, 2.0, "4 Sb at 2.63–2.65 Å", -0.06], [-3.4, 0.4, 0.8, "4 Sb at 2.62–2.64 Å", -0.06], [-1.1, 3.9, -0.8, "4 Sb at 2.59–2.62 Å", -0.12], [0.1, 0.6, -5.2, "1 Ga + 3 Sb at 2.48–2.66 Å", -0.43], [0.0, 0.6, -4.7, "1 Ga + 3 Sb at 2.48–2.65 Å", -0.43]]}, "structures_in_r²SCAN": {"about": "Of the main states. Atoms are given in Å from the guest, with z along the line, and at the core y normal to {111}. The crystal's nearest neighbours are 2.66 Å apart. A Löwdin charge depends on its basis, and suits only a comparison of the two places.", "clean_core": {"period_ang": 8.67, "in_8.67_ang_of_line": {"rings_of_3_4_5_or_7_atoms": {"5": 3}, "atoms_without_their_four_usual_neighbours": {"Ga bonded to 1 Ga and 3 Sb": 2}}, "shortest_and_longest_bonds_ang": {"Ga–Sb": [2.61, 2.76], "Ga–Ga": [2.51, 2.51]}, "least_and_greatest_bond_angle_deg": [87, 130]}, "at_the_core": {"ang_from_the_core's_middle": 3.7, "side": "away from the extra half-plane (stretched)", "clean_site's_Voronoi_volume_percent_over_the_crystal's": 5.0, "clean_site's_neighbours": {"Sb": 4}, "electron's_potential_energy_at_the_clean_site_over_the_far_atoms'_eV": 0.03, "nearest_atoms": "4 Sb at 2.65–2.69 Å", "ang_off_its_site": 0.02, "host_atoms_that_moved_over_0.3_bonds": 0, "Lowdin_charge_e": 1.15, "moment_added_to_the_cell_muB": 0.0, "charge_correction_eV": 0.04, "atoms": ["Zn 0.00 0.00 0.00", "Sb 1.30 -0.93 2.11", "Sb 1.26 -0.95 -2.13", "Sb 0.19 2.60 0.52", "Sb -2.51 -0.82 -0.51", "Ga 1.49 3.52 -1.60", "Ga -3.89 -0.03 1.57", "Ga 0.09 -0.06 4.30", "Ga 1.26 -3.58 2.07", "Ga 3.79 -0.10 -2.09", "Ga 0.08 -0.07 -4.33", "Ga -2.56 -3.49 -0.40", "Ga 1.25 -3.59 -2.28", "Ga 3.83 -0.11 2.26", "Ga -1.91 3.75 1.71", "Ga 1.66 3.44 2.58", "Sb -2.50 -0.83 3.83", "Sb 0.43 2.56 -3.88", "Ga -3.87 -0.01 -2.72"]}, "in_the_perfect_crystal": {"nearest_atoms": "4 Sb at 2.62 Å", "ang_off_its_site": 0.0, "host_atoms_that_moved_over_0.3_bonds": 0, "Lowdin_charge_e": 1.17, "moment_added_to_the_cell_muB": 0.0, "charge_correction_eV": 0.04, "atoms": ["Zn 0.00 0.00 0.00", "Sb 1.24 -0.87 -2.14", "Sb 1.24 -0.87 2.14", "Sb 0.00 2.62 0.00", "Sb -2.47 -0.87 0.00", "Ga 0.03 -0.02 4.32", "Ga 1.26 -3.51 2.18", "Ga 1.26 -3.51 -2.18", "Ga 0.03 -0.02 -4.32", "Ga -2.52 -3.51 0.00", "Ga -1.23 3.54 2.14", "Ga -3.75 -0.02 2.14", "Ga 2.47 3.54 0.00", "Ga 3.73 -0.02 2.18", "Ga 3.73 -0.02 -2.18", "Ga -1.23 3.54 -2.14", "Ga -3.75 -0.02 -2.14"]}}, "notes_on_the_results": {"doubts": ["The defect is hardly bound or is repelled, so the value is only that of the best place tried, 4 Å from the core's middle, and would tend to zero farther out.", "Our DFT code warned of gap_may_close in HSE06 and the dielectric-dependent r²SCAN hybrid."]}, "run_times": ["r²SCAN relaxation of the host alone in the dipole's cell, with a search for lower electronic states, in our DFT code (576 atoms): 65 s on one H100.", "a search of a defect's sites and shapes, with the learned potential PET-MAD, 2 runs (576 atoms): 179 to 198 s each on 16 vCPUs (AMD EPYC).", "r²SCAN relaxation of the defect in the dipole's cell, with a search for lower electronic states, in our DFT code, 23 runs (576 atoms): 63 to 218 s each on one H100.", "relaxations with a learned potential, and not DFT, 8 runs (576 atoms): 5 to 7 s each on one shared H100.", "r²SCAN relaxation of the host after the guest has left, in the dipole's cell, with a search for lower electronic states, in our DFT code, 2 runs (576 atoms): 92 to 104 s each on one H100.", "HSE06 single point of the defect in the dipole's cell, with a search for lower electronic states, in our DFT code, 2 runs (576 atoms): 134 to 135 s each on one H100.", "HSE06 single point of the host alone in the dipole's cell, with a search for lower electronic states, in our DFT code (576 atoms): 136 s on one H100.", "r²SCAN relaxation of carriers that the clean core traps, in the dipole's cell, with a search for lower electronic states, in our DFT code, 2 runs (576 atoms): 66 to 72 s each on one H100.", "HSE06 single point of carriers that the clean core traps, in the dipole's cell, with a search for lower electronic states, in our DFT code (576 atoms): 133 s on one H100.", "dielectric-dependent r²SCAN hybrid single point of the defect in the dipole's cell, with a search for lower electronic states, in our DFT code (576 atoms): 172 s on one H100.", "dielectric-dependent r²SCAN hybrid single point of the host alone in the dipole's cell, with a search for lower electronic states, in our DFT code (576 atoms): 178 s on one H100.", "r²SCAN relaxation of the host alone in the perfect supercell, with a search for lower electronic states, in our DFT code (576 atoms): 57 s on one H100.", "r²SCAN relaxation of the defect in the perfect supercell, with a search for lower electronic states, in our DFT code, 3 runs (576 atoms): 58 to 73 s each on one H100.", "HSE06 single point of the defect in the perfect supercell, with a search for lower electronic states, in our DFT code (576 atoms): 133 s on one H100.", "HSE06 single point of the host alone in the perfect supercell, with a search for lower electronic states, in our DFT code (576 atoms): 136 s on one H100.", "dielectric-dependent r²SCAN hybrid single point of the defect in the perfect supercell, with a search for lower electronic states, in our DFT code (576 atoms): 170 s on one H100.", "dielectric-dependent r²SCAN hybrid single point of the host alone in the perfect supercell, with a search for lower electronic states, in our DFT code (576 atoms): 161 s on one H100."]}